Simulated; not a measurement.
{"formula": "GdAgP4O12", "space_group": "P2_1/c", "property": "band gap", "method": {"name": "HSE06, without phonons or spin–orbit coupling", "program": "dft", "known_error": "In our tests on crystals other than halides to which it gave 4 to 6 eV, HSE06 missed 14 measured band gaps by 0.4 eV on average, nearly always too narrow, and 28 edges of absorption by as much, either way."}, "notes": ["HSE06 with spin–orbit coupling isn't set up here for magnets.", "Coordinates of k are in the reciprocal axes of the conventional cell.", "The remaining notes are on the crystal's structure and ground state.", "r²SCAN can choose the wrong magnetic order, or give one to a crystal that really has none."], "caution": "The crystal's structure or ground state is in some doubt; see the notes after the results.", "structure": {"cell": {"a": 7.245, "b": 13.103, "c": 12.149, "beta": 126.02}, "sites": [["Ag", "4e", 0.0646, 0.2249, 0.0655], ["Gd", "4e", 0.4646, 0.2175, 0.9772], ["P", "4e", 0.0066, 0.6008, 0.2532], ["P", "4e", 0.1119, 0.6146, 0.7373], ["P", "4e", 0.345, 0.6275, 0.1964], ["P", "4e", 0.4377, 0.0902, 0.702], ["O", "4e", 0.0773, 0.5136, 0.7948], ["O", "4e", 0.096, 0.6237, 0.1631], ["O", "4e", 0.1015, 0.1448, 0.896], ["O", "4e", 0.1937, 0.6066, 0.4021], ["O", "4e", 0.2005, 0.1657, 0.3], ["O", "4e", 0.2178, 0.6903, 0.8496], ["O", "4e", 0.2899, 0.5802, 0.707], ["O", "4e", 0.3334, 0.7106, 0.1086], ["O", "4e", 0.3527, 0.1615, 0.5856], ["O", "4e", 0.3579, 0.5216, 0.1363], ["O", "4e", 0.3718, 0.1091, 0.7955], ["O", "4e", 0.4785, 0.1319, 0.1539]], "relaxed_in": "r²SCAN", "starting_structure": "a calculated one from the Materials Project"}, "values": {"band_gap_eV": 5.68, "gap_type": "direct", "valence_top_at": "Γ", "conduction_bottom_at": "Γ", "least_direct_gap_eV": 5.68, "band_gap_with_spin_orbit_eV": null}, "ground_state": {"method": "r²SCAN", "program": "dft", "energy_above_hull_meV_per_atom": 0, "band_gap_eV": 3.92, "magnetic_order": "ferromagnetic", "kind_of_order_is_decided_in_this_method": false}, "notes_on_the_results": {"notes": ["Both edges belong to the majority spin.", "The valence bands are as high at the zone-boundary point k = (0, 0.5, 0), to within 0.01 eV.", "The remaining notes are on the crystal's structure and ground state.", "The magnetic order is undecided, since the lowest states are too close to rank with confidence."]}, "run_times": {"this_property": ["HSE06 single point with band energies (72 atoms, 6 k-points, bands at 7 k-points, spin-polarised): 99 s on 32 vCPUs (AMD EPYC)."]}}